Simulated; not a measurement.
{"material": "amorphous SiO₂/largely crystalline HfO₂ with an oxide layer of 75% Dy and 25% Cs", "family": "dipole layers between amorphous silica and largely crystalline hafnia", "design": {"dopant": "Dy", "codopant": "Cs", "share": 25}, "added_cations_1e14_per_cm2": {"Cs": 1.81, "Dy": 5.44}, "method": "Learned potentials made this structure. NEP89 quenched the two films, and PET-MAD relaxed them, and then, with every mass set to 25 u, melted the middle of the stack at 5000 K, held it at 3200 K for 4.5 ps, cooled it to 1400 K in 9 ps and then to 100 K, and relaxed it. r²SCAN in our DFT code at 500 eV (PAW, Γ point, dipole correction) then relaxed it for up to 12 steps, towards 0.12 eV/Å. Atoms tagged 0 stayed where the potentials put them, and those tagged 2 moved as one body. The undoped stacks' and crystalline oxides' values were calculated beforehand in our DFT code, with the same PAW files. A threshold shift is the vacuum step of a blank, which is the same stack with a layer of HfO₂, less this stack's. The learned potential is poor for open 4f shells, so it melted Y in place of Dy, and only the DFT relaxation tells the two apart. There Dy is trivalent, with its 4f electrons held in the core, so their levels are left out of the gap.", "check_against_measurements": "This method missed its check: for six elements, differences between mean shifts were 0.32 V off, where 0.25 was allowed and predicting no change gives 0.44. That supports a large change's direction, and not its size. The other quantities are unchecked. No measured shift was compared for Cs. Measured with Dy alone, in other stacks: about −0.25 V from a 1 nm cap, of which an unknown share reached the interface (Van Elshocht et al., Journal of Vacuum Science and Technology B 27, 209, 2009).", "limits": "There is no silicon channel, gate metal or fixed charge, and the layer was put at the interface by hand. The potentials have no explicit long-range electrostatics. PET-MAD's energies favour large dipoles more than r²SCAN's do, so it probably exaggerates differences between layers. The slab's free faces can set its gap. The melt's height is fixed by an assumed volume for each oxide, which the added thickness mostly repeats.", "note": "This is one small glass. Its step scatters from glass to glass by 0.6 to 1.2 V, depending on the layer, so only the mean of many is a prediction. A state's shares are as our DFT code divides it among the atoms, and another division would give other shares.", "caution": "Some of these results are doubtful; see the notes after them.", "zero_of_the_shifts": "The blank only adds HfO₂ to HfO₂, which should shift nothing, yet its vacuum step lies 0.26 ± 0.05 V from that of the stack with no layer, for an unknown cause. So the zero of these shifts is unsure by about that much, and those from the blank were mostly more negative than the measured ones.", "threshold_shift_of_all_cells_V": {"mean": -0.76, "standard_error": 0.079, "cells": 125, "mean_from_the_stack_with_no_layer": -0.489}, "r2SCAN": {"vacuum_step_hafnia_less_silica_eV": -0.907, "slab_gap_eV": 4.255, "highest_filled_state_shares": {"Si": 0.0, "O": 0.94, "Hf": 0.04, "Cs": 0.01, "Dy": 0.0}, "lowest_empty_state_shares": {"Si": 0.02, "O": 0.51, "Hf": 0.33, "Cs": 0.06, "Dy": 0.08}, "threshold_shift_V": -0.497, "largest_force_left_eV_per_angstrom": 0.489, "dopants": {"Cs": {"effective_coordination_number": 6.06, "oxygen_bond_angstrom": 3.096, "share_of_its_oxygens_on_Si": 0.62, "share_of_its_oxygens_on_Hf": 0.31}, "Dy": {"effective_coordination_number": 5.09, "oxygen_bond_angstrom": 2.252, "share_of_its_oxygens_on_Si": 0.46, "share_of_its_oxygens_on_Hf": 0.54}}, "Si_O_Si_bridges": 43, "oxygens_on_one_Si": 10, "O_O_bonds": 0}, "structure_from_the_learned_potentials": {"cell_angstrom": [10.5, 10.5, 29.0], "elements": "Si O Si O O Si Si O Si O O O O Si O Si O O O O Si O Si O O Si Si Si O O O O Si O O Si O O O Si O O O Si O Si O O O O O O O Si Si O O O O O O O Si Si Si O Si O O Si O O O Hf O O O Hf Hf O Hf O O O O O O O O O O Hf O O O Hf O O O Hf O O O O O Hf O O O Hf O Hf O Hf Hf O Hf O O O O O Hf Hf O Hf Hf O O O Hf O Hf Hf O O Hf O O O Hf O Hf Hf O O O O Cs Dy O Cs O Dy Dy O Dy O O Dy Dy O", "tags": "000011000110111111111010000111101010110101001101010011001110000000001100122111212212122122211111112122112221221221221211122211112212211221222111111111111111111111", "positions_angstrom": [[4.75, 7.036, 8.396], [2.42, 5.132, 5.65], [0.911, 1.338, 5.915], [9.968, 1.146, 5.146], [8.524, 1.203, 11.816], [7.349, 5.662, 9.046], [4.015, 5.354, 6.028], [6.361, 6.863, 8.606], [9.177, 10.267, 5.579], [9.415, 7.032, 12.225], [6.217, 0.073, 12.009], [8.077, 5.046, 7.749], [9.937, 4.453, 12.5], [9.886, 9.797, 16.228], [6.523, 4.607, 9.978], [9.067, 7.562, 10.668], [3.177, 5.008, 10.061], [10.309, 7.989, 9.71], [4.463, 0.307, 8.966], [2.148, 8.953, 8.98], [1.848, 4.821, 9.112], [4.184, 5.686, 7.637], [3.589, 9.476, 9.615], [8.884, 2.545, 7.861], [4.571, 6.675, 5.24], [6.017, 2.934, 6.003], [1.333, 4.062, 6.244], [6.975, 1.249, 11.269], [0.881, 0.169, 16.315], [3.576, 6.777, 12.277], [3.491, 9.822, 11.176], [9.097, 10.41, 7.219], [0.681, 3.868, 11.672], [2.568, 8.235, 5.259], [8.881, 0.59, 16.338], [8.727, 3.839, 6.888], [10.481, 10.176, 12.136], [6.877, 1.291, 9.629], [7.56, 3.459, 5.798], [8.915, 5.632, 12.983], [10.188, 4.301, 6.251], [6.461, 2.701, 11.805], [1.618, 2.688, 5.409], [0.97, 7.788, 8.612], [1.503, 6.294, 8.602], [10.083, 0.946, 11.286], [4.386, 8.223, 7.336], [0.548, 2.241, 11.676], [6.209, 0.022, 7.255], [9.903, 0.838, 9.666], [0.701, 8.116, 7.077], [10.209, 9.089, 5.059], [0.666, 4.31, 10.107], [3.391, 5.314, 11.689], [6.171, 10.5, 5.625], [0.667, 1.459, 7.515], [8.515, 6.218, 9.976], [8.02, 8.708, 10.994], [4.383, 7.943, 9.726], [5.818, 1.536, 5.164], [7.659, 10.104, 5.049], [1.819, 3.884, 7.766], [4.148, 8.184, 5.713], [5.887, 1.155, 8.365], [1.2, 8.951, 5.773], [4.926, 4.071, 5.611], [9.696, 1.158, 8.105], [5.078, 9.391, 5.124], [8.924, 5.894, 14.548], [6.342, 4.289, 11.562], [1.77, 10.483, 5.785], [5.759, 2.565, 7.574], [4.214, 7.953, 19.493], [4.252, 2.456, 23.526], [0.252, 9.46, 21.938], [6.612, 4.196, 20.345], [3.777, 2.598, 18.237], [5.55, 9.492, 19.895], [6.918, 7.706, 22.424], [1.445, 9.275, 18.478], [4.255, 5.955, 23.525], [3.109, 0.707, 23.948], [9.033, 2.692, 18.028], [5.551, 7.705, 23.896], [9.413, 0.562, 19.369], [0.254, 5.958, 21.938], [5.502, 9.459, 21.94], [6.572, 5.811, 18.346], [0.299, 4.206, 23.893], [8.028, 2.456, 22.135], [8.03, 5.957, 22.133], [2.652, 4.197, 18.72], [6.636, 7.598, 20.246], [1.81, 7.334, 16.232], [4.1, 4.246, 20.148], [5.174, 6.029, 19.778], [9.348, 7.739, 19.838], [1.325, 0.763, 20.28], [8.358, 4.207, 23.946], [10.479, 6.002, 19.835], [5.5, 2.458, 21.939], [3.11, 7.707, 23.947], [9.364, 4.201, 20.104], [1.432, 7.54, 20.27], [0.249, 2.455, 21.935], [9.504, 2.455, 23.523], [3.108, 4.207, 23.951], [3.61, 9.237, 16.95], [5.55, 4.205, 23.895], [9.507, 9.456, 23.526], [6.544, 2.666, 18.273], [9.503, 5.955, 23.523], [0.302, 0.708, 23.895], [7.856, 4.243, 18.768], [1.667, 4.207, 22.422], [2.78, 9.457, 22.136], [5.538, 9.314, 15.76], [5.503, 5.956, 21.938], [6.66, 0.886, 20.261], [7.156, 9.532, 18.682], [1.383, 4.159, 20.299], [8.361, 0.708, 23.95], [4.254, 9.457, 23.525], [6.917, 0.707, 22.425], [3.782, 5.828, 18.178], [0.038, 9.4, 19.832], [7.768, 7.61, 18.291], [9.066, 5.853, 18.024], [2.778, 2.457, 22.137], [2.781, 5.956, 22.136], [5.19, 2.434, 19.791], [5.55, 0.708, 23.897], [1.667, 0.706, 22.421], [2.585, 7.597, 18.179], [1.234, 5.848, 18.265], [8.029, 9.457, 22.142], [1.669, 7.706, 22.422], [4.234, 0.506, 19.691], [8.36, 7.704, 23.95], [0.301, 7.708, 23.894], [6.916, 4.206, 22.422], [1.204, 2.528, 18.219], [7.625, 0.915, 18.028], [10.444, 2.36, 19.811], [6.592, 8.825, 14.075], [7.388, 5.154, 12.481], [6.489, 7.892, 16.755], [9.463, 8.682, 17.345], [3.543, 1.691, 12.669], [10.47, 2.335, 16.42], [0.555, 4.157, 15.753], [5.773, 5.405, 15.352], [6.207, 0.425, 16.623], [4.917, 8.702, 12.357], [2.617, 0.633, 18.275], [3.991, 9.408, 14.243], [8.498, 9.412, 13.004], [2.115, 4.401, 12.301], [10.062, 9.074, 14.794], [2.088, 9.101, 15.163], [10.444, 6.095, 16.181], [4.81, 4.548, 12.06]]}, "structure_after_r2SCAN": {"cell_angstrom": [10.5, 10.5, 29.0], "elements": "Si O Si O O Si Si O Si O O O O Si O Si O O O O Si O Si O O Si Si Si O O O O Si O O Si O O O Si O O O Si O Si O O O O O O O Si Si O O O O O O O Si Si Si O Si O O Si O O O Hf O O O Hf Hf O Hf O O O O O O O O O O Hf O O O Hf O O O Hf O O O O O Hf O O O Hf O Hf O Hf Hf O Hf O O O O O Hf Hf O Hf Hf O O O Hf O Hf Hf O O Hf O O O Hf O Hf Hf O O O O Cs Dy O Cs O Dy Dy O Dy O O Dy Dy O", "tags": "000011000110111111111010000111101010110101001101010011001110000000001100122111212212122122211111112122112221221221221211122211112212211221222111111111111111111111", "positions_angstrom": [[4.75, 7.036, 8.396], [2.42, 5.132, 5.65], [0.911, 1.338, 5.915], [9.968, 1.146, 5.146], [8.48, 1.363, 11.753], [7.297, 5.614, 9.014], [4.015, 5.354, 6.028], [6.361, 6.863, 8.606], [9.177, 10.267, 5.579], [9.301, 6.934, 12.121], [6.245, 0.031, 12.055], [8.077, 5.046, 7.749], [9.83, 4.376, 12.244], [10.246, 8.798, 15.63], [6.41, 4.549, 9.871], [9.005, 7.51, 10.567], [3.118, 5.02, 10.04], [10.298, 7.964, 9.698], [4.431, 0.311, 8.906], [2.136, 8.949, 8.96], [1.803, 4.807, 9.093], [4.184, 5.686, 7.637], [3.559, 9.518, 9.575], [8.884, 2.545, 7.861], [4.571, 6.675, 5.24], [6.017, 2.934, 6.003], [1.333, 4.062, 6.244], [6.926, 1.235, 11.291], [1.179, -0.802, 15.642], [3.211, 6.752, 12.292], [3.484, 9.837, 11.128], [9.097, 10.41, 7.219], [0.636, 3.738, 11.595], [2.568, 8.235, 5.259], [9.095, -0.519, 15.492], [8.727, 3.839, 6.888], [10.343, 10.158, 12.185], [6.844, 1.252, 9.644], [7.56, 3.459, 5.798], [8.799, 5.494, 12.812], [10.188, 4.301, 6.251], [6.265, 2.664, 11.769], [1.618, 2.688, 5.409], [0.97, 7.788, 8.612], [1.453, 6.281, 8.598], [9.986, 0.914, 11.281], [4.386, 8.223, 7.336], [0.552, 2.125, 11.652], [6.209, 0.022, 7.255], [9.877, 0.776, 9.655], [0.701, 8.116, 7.077], [10.209, 9.089, 5.059], [0.654, 4.183, 10.036], [3.241, 5.274, 11.669], [6.171, 10.5, 5.625], [0.667, 1.459, 7.515], [8.481, 6.146, 9.921], [7.992, 8.68, 10.9], [4.364, 7.935, 9.724], [5.818, 1.536, 5.164], [7.659, 10.104, 5.049], [1.819, 3.884, 7.766], [4.148, 8.184, 5.713], [5.887, 1.155, 8.365], [1.2, 8.951, 5.773], [4.926, 4.071, 5.611], [9.696, 1.158, 8.105], [5.078, 9.391, 5.124], [8.887, 5.499, 14.384], [6.204, 4.242, 11.45], [1.77, 10.483, 5.785], [5.759, 2.565, 7.574], [4.414, 6.856, 18.79], [4.416, 1.382, 22.71], [0.416, 8.386, 21.122], [6.796, 3.148, 19.544], [3.996, 1.558, 17.394], [5.728, 8.421, 19.075], [7.082, 6.632, 21.608], [1.692, 8.223, 17.752], [4.419, 4.881, 22.709], [3.273, -0.367, 23.132], [9.25, 1.629, 17.214], [5.715, 6.631, 23.08], [9.632, -0.455, 18.627], [0.418, 4.884, 21.122], [5.667, 8.385, 21.124], [6.806, 4.748, 17.582], [0.464, 3.132, 23.077], [8.192, 1.382, 21.319], [8.195, 4.882, 21.317], [2.866, 3.138, 17.918], [6.826, 6.519, 19.444], [2.102, 6.319, 15.46], [4.281, 3.166, 19.355], [5.38, 4.943, 18.995], [9.53, 6.64, 19.126], [1.544, -0.257, 19.452], [8.523, 3.132, 23.13], [10.681, 4.928, 19.037], [5.664, 1.383, 21.123], [3.275, 6.633, 23.131], [9.562, 3.115, 19.332], [1.614, 6.45, 19.454], [0.413, 1.381, 21.119], [9.668, 1.381, 22.707], [3.272, 3.133, 23.135], [3.856, 8.128, 16.361], [5.714, 3.131, 23.08], [9.671, 8.381, 22.71], [6.772, 1.659, 17.511], [9.668, 4.881, 22.707], [0.466, -0.367, 23.079], [8.088, 3.193, 17.998], [1.831, 3.132, 21.606], [2.945, 8.383, 21.32], [5.638, 8.424, 15.262], [5.667, 4.882, 21.122], [6.869, -0.141, 19.42], [7.453, 8.47, 18.016], [1.575, 3.08, 19.484], [8.525, -0.366, 23.134], [4.418, 8.383, 22.709], [7.081, -0.368, 21.609], [4.013, 4.766, 17.39], [0.19, 8.295, 18.985], [7.967, 6.542, 17.564], [9.316, 4.813, 17.291], [2.942, 1.383, 21.321], [2.946, 4.881, 21.32], [5.377, 1.383, 18.972], [5.715, -0.366, 23.081], [1.831, -0.368, 21.605], [2.829, 6.568, 17.438], [1.458, 4.762, 17.457], [8.193, 8.383, 21.326], [1.833, 6.632, 21.606], [4.446, -0.543, 18.9], [8.524, 6.63, 23.134], [0.466, 6.634, 23.078], [7.081, 3.132, 21.606], [1.416, 1.509, 17.366], [7.856, -0.103, 17.39], [10.69, 1.313, 19.004], [6.662, 8.088, 13.542], [7.281, 5.095, 12.31], [6.616, 6.921, 16.134], [9.804, 7.797, 16.832], [3.482, 1.437, 13.01], [10.651, 1.312, 15.59], [0.719, 3.137, 14.85], [5.71, 4.39, 14.991], [6.388, -0.531, 16.103], [5.126, 8.608, 11.984], [2.806, -0.416, 17.488], [4.168, 9.035, 13.858], [8.583, 9.006, 13.036], [2.037, 4.299, 12.262], [10.407, 8.033, 14.229], [2.296, 8.017, 14.222], [10.754, 5.068, 15.503], [4.722, 4.64, 11.993]]}, "notes_on_the_results": {"known_limit": "Where our DFT code holds a lanthanide's 4f shell in the core, it uses pslibrary's PAW files with an added f projector. That projector was set by agreement with VASP, so a repeat in VASP isn't wholly independent. "}, "run_times": ["melt and quench of 2 cells with the learned potential PET-MAD, 64 runs (162 atoms): 1,912 to 5,877 s each on 4 vCPUs (AMD EPYC, Intel Xeon).", "r²SCAN relaxation in our DFT code, 126 runs (162 atoms): 134 to 1,678 s each on 16 vCPUs (AMD EPYC, Intel Xeon).", "HSE06 single point in our DFT code, 4 runs (162 atoms): 499 to 772 s each on 16 vCPUs (AMD EPYC)."]}